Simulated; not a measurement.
{"material": "amorphous Si₀.₆Zr₀.₄O₁.₇₁N₀.₁₉ on 4H-SiC", "family": "amorphous insulators on GaN and silicon carbide", "design": {"channel": "4H-SiC", "host": "Si", "guest": "Zr", "share": 0.4, "nitrogen": 0.1}, "what": "one periodic stack of amorphous Si₀.₆Zr₀.₄O₁.₇₁N₀.₁₉ and 4H-SiC(0001), with two interfaces", "formula": "Zr14C120H24N8O70Si141", "method": "Quenched from the melt with the learned potential PET-MAD, and partly relaxed in r²SCAN with the channel's inner planes held. The barriers use this stack's line-up, HSE06 edges for the channel, and dielectric-dependent PBE0 edges for the vibrating glass. The channel is two mirrored halves, whose backs are capped with hydrogen and face each other across a gap.", "check_against_measurements": {"summary": "Barriers for holes were compared with 18 photoemission values from three groups, mostly of simple oxides on GaN. A change of insulator within one group's values was 0.63 eV off, against 1.03 eV for predicting no change, but among the metal oxides alone it was hardly better than predicting no change. Barriers for electrons failed the same check (1.6 eV off, no better than no change), and oxynitrides, the interface's own dipole and the other properties are unchecked.", "properties": {"barrier for holes": {"bar": "missed, with an error in a change of 0.63 eV, where 0.5 was allowed and predicting no change gives 1.03", "least_change_taken_as_resolved": "0.65 eV"}}, "failed": {"barrier for electrons": "an error in a change of 1.63 eV, against a bar of 0.50 and 1.60 for predicting no change"}}, "known_limit": "Against 12 measured cases on GaN and SiC, ten of this method's conduction edges were within about 0.8 eV, as often high as low. MgO's was about 3 eV too low, and that of an oxide of Al and Ti 1.5 eV too high. So a change in the barrier for electrons between insulators was no better than predicting none.", "caveats": ["By our own rule, a cell is partly crystallised if its cations' strongest Bragg peak is over half a perfect crystal's. Glassy ones have 0.15 to 0.4 of it, and some lie between.", "The hybrid's gaps of these glasses can miss those of real films by about 2 eV either way. Silica's is 9.9 eV against a measured 8.9 (Afanas'ev and Stesmans, 2000), and MgO's barriers on GaN are 2.3 eV for holes and 0.1 for electrons, against a measured 1.2 and 2.8 (Supardan and colleagues, 2019)."], "against_photoemission": "This very pair wasn't compared. In the check's SiO₂ on 4H-SiC, the insulator's conduction edge over the channel's valence edge is 0.13 eV above one group's measured value, and the barrier for holes is 0.88 eV above one group's measured value. Nitrogen moves the valence edge, and this design may miss by another amount.", "quench_ps": 13.8, "partly_crystallised": false, "strongest_bragg_peak_of_the_cations": 0.156, "barriers_ev": {"electrons": 1.763, "holes": 1.731}, "r2scan_gap_at_one_k_point_ev": 2.98, "largest_force_left_ev_angstrom": 0.099, "structure_from_learned_potential": {"lattice_angstrom": [[9.228, 5.328, 0.0], [-9.228, 5.328, 0.0], [0.0, 0.0, 45.376]], "sites_fractional": [["Si", 0.999, 0.4996, 0.6024], ["Si", 0.1638, 0.8311, 0.6021], ["Si", 0.9985, 0.0002, 0.6057], ["Si", 0.1657, 0.3312, 0.6032], ["Si", 0.3325, 0.6669, 0.6028], ["Si", 0.3289, 0.1614, 0.6021], ["Si", 0.4961, 0.4989, 0.6037], ["Si", 0.6706, 0.8295, 0.6073], ["Si", 0.4942, 0.9976, 0.6033], ["Si", 0.6699, 0.3382, 0.6054], ["Si", 0.8329, 0.666, 0.6038], ["Si", 0.8224, 0.1619, 0.607], ["C", 0.1653, 0.6658, 0.5891], ["C", 0.3305, 0.9971, 0.5882], ["C", 0.1639, 0.1638, 0.5898], ["C", 0.3315, 0.4997, 0.5892], ["C", 0.5039, 0.8336, 0.5918], ["C", 0.4989, 0.3317, 0.5914], ["C", 0.6655, 0.6649, 0.5907], ["C", 0.8313, 0.9998, 0.5924], ["C", 0.6625, 0.1671, 0.5913], ["C", 0.8335, 0.501, 0.5896], ["C", 0.9977, 0.8342, 0.5904], ["C", 0.9939, 0.3284, 0.5913], ["Si", 0.1663, 0.6664, 0.5479], ["Si", 0.3329, 0.9995, 0.5475], ["Si", 0.1657, 0.1657, 0.5483], ["Si", 0.3331, 0.5, 0.5481], ["Si", 0.5016, 0.8335, 0.5491], ["Si", 0.5001, 0.3331, 0.5488], ["Si", 0.6665, 0.6669, 0.5488], ["Si", 0.8328, 0.0001, 0.5496], ["Si", 0.6663, 0.167, 0.549], ["Si", 0.8332, 0.5002, 0.5483], ["Si", 0.9994, 0.8338, 0.5486], ["Si", 0.998, 0.3316, 0.5489], ["C", 0.1667, 0.5, 0.5347], ["C", 0.3333, 0.8333, 0.5347], ["C", 0.1667, 1.0, 0.5347], ["C", 0.3333, 0.3333, 0.5347], ["C", 0.5, 0.6667, 0.5347], ["C", 0.5, 0.1667, 0.5347], ["C", 0.6667, 0.5, 0.5347], ["C", 0.8333, 0.8333, 0.5347], ["C", 0.6667, 1.0, 0.5347], ["C", 0.8333, 0.3333, 0.5347], ["C", 0.0, 0.6667, 0.5347], ["C", 0.0, 0.1667, 0.5347], ["Si", 0.1667, 0.5, 0.493], ["Si", 0.3333, 0.8333, 0.493], ["Si", 0.1667, 1.0, 0.493], ["Si", 0.3333, 0.3333, 0.493], ["Si", 0.5, 0.6667, 0.493], ["Si", 0.5, 0.1667, 0.493], ["Si", 0.6667, 0.5, 0.493], ["Si", 0.8333, 0.8333, 0.493], ["Si", 0.6667, 1.0, 0.493], ["Si", 0.8333, 0.3333, 0.493], ["Si", 0.0, 0.6667, 0.493], ["Si", 0.0, 0.1667, 0.493], ["C", 0.1667, 0.6667, 0.4791], ["C", 0.3333, 0.0, 0.4791], ["C", 0.1667, 0.1667, 0.4791], ["C", 0.3333, 0.5, 0.4791], ["C", 0.5, 0.8333, 0.4791], ["C", 0.5, 0.3333, 0.4791], ["C", 0.6667, 0.6667, 0.4791], ["C", 0.8333, 0.0, 0.4791], ["C", 0.6667, 0.1667, 0.4791], ["C", 0.8333, 0.5, 0.4791], ["C", 0.0, 0.8333, 0.4791], ["C", 0.0, 0.3333, 0.4791], ["Si", 0.1667, 0.6667, 0.4375], ["Si", 0.3333, 0.0, 0.4375], ["Si", 0.1667, 0.1667, 0.4375], ["Si", 0.3333, 0.5, 0.4375], ["Si", 0.5, 0.8333, 0.4375], ["Si", 0.5, 0.3333, 0.4375], ["Si", 0.6667, 0.6667, 0.4375], ["Si", 0.8333, 0.0, 0.4375], ["Si", 0.6667, 0.1667, 0.4375], ["Si", 0.8333, 0.5, 0.4375], ["Si", 0.0, 0.8333, 0.4375], ["Si", 0.0, 0.3333, 0.4375], ["C", 1.0, 0.5, 0.4237], ["C", 0.1667, 0.8333, 0.4237], ["C", 0.0, 0.0, 0.4237], ["C", 0.1667, 0.3333, 0.4237], ["C", 0.3333, 0.6667, 0.4237], ["C", 0.3333, 0.1667, 0.4237], ["C", 0.5, 0.5, 0.4237], ["C", 0.6667, 0.8333, 0.4237], ["C", 0.5, 1.0, 0.4237], ["C", 0.6667, 0.3333, 0.4237], ["C", 0.8333, 0.6667, 0.4237], ["C", 0.8333, 0.1667, 0.4237], ["Si", 1.0, 0.5, 0.382], ["Si", 0.1667, 0.8333, 0.382], ["Si", 0.0, 0.0, 0.382], ["Si", 0.1667, 0.3333, 0.382], ["Si", 0.3333, 0.6667, 0.382], ["Si", 0.3333, 0.1667, 0.382], ["Si", 0.5, 0.5, 0.382], ["Si", 0.6667, 0.8333, 0.382], ["Si", 0.5, 1.0, 0.382], ["Si", 0.6667, 0.3333, 0.382], ["Si", 0.8333, 0.6667, 0.382], ["Si", 0.8333, 0.1667, 0.382], ["C", 0.1667, 0.6667, 0.3681], ["C", 0.3333, 0.0, 0.3681], ["C", 0.1667, 0.1667, 0.3681], ["C", 0.3333, 0.5, 0.3681], ["C", 0.5, 0.8333, 0.3681], ["C", 0.5, 0.3333, 0.3681], ["C", 0.6667, 0.6667, 0.3681], ["C", 0.8333, 0.0, 0.3681], ["C", 0.6667, 0.1667, 0.3681], ["C", 0.8333, 0.5, 0.3681], ["C", 0.0, 0.8333, 0.3681], ["C", 0.0, 0.3333, 0.3681], ["H", 0.1667, 0.6667, 0.3445], ["H", 0.3333, 0.0, 0.3445], ["H", 0.1667, 0.1667, 0.3445], ["H", 0.3333, 0.5, 0.3445], ["H", 0.5, 0.8333, 0.3445], ["H", 0.5, 0.3333, 0.3445], ["H", 0.6667, 0.6667, 0.3445], ["H", 0.8333, 0.0, 0.3445], ["H", 0.6667, 0.1667, 0.3445], ["H", 0.8333, 0.5, 0.3445], ["H", 0.0, 0.8333, 0.3445], ["H", 0.0, 0.3333, 0.3445], ["Si", 0.0004, 0.5102, 0.9996], ["Si", 0.173, 0.844, 0.0015], ["Si", 0.9978, 0.9988, 0.0004], ["Si", 0.1602, 0.3334, 0.9982], ["Si", 0.3396, 0.6715, 0.0004], ["Si", 0.3365, 0.1727, 0.9999], ["Si", 0.5027, 0.5088, 0.9991], ["Si", 0.6728, 0.8432, 0.9989], ["Si", 0.5015, 0.0093, 0.9994], ["Si", 0.6641, 0.3363, 0.0013], ["Si", 0.8343, 0.6691, 0.0], ["Si", 0.8354, 0.181, 0.0005], ["C", 0.1704, 0.6723, 0.0133], ["C", 0.3374, 0.0082, 0.015], ["C", 0.1661, 0.1689, 0.0122], ["C", 0.3313, 0.4996, 0.0129], ["C", 0.5046, 0.8414, 0.0131], ["C", 0.5001, 0.3413, 0.014], ["C", 0.6699, 0.674, 0.0135], ["C", 0.8357, 0.0097, 0.0131], ["C", 0.667, 0.1713, 0.0146], ["C", 0.8328, 0.5026, 0.0139], ["C", 0.0009, 0.8348, 0.0143], ["C", 0.0027, 0.3437, 0.0139], ["Si", 0.1673, 0.6671, 0.0553], ["Si", 0.3344, 0.0015, 0.0559], ["Si", 0.1668, 0.1672, 0.0549], ["Si", 0.3326, 0.4992, 0.055], ["Si", 0.5011, 0.8352, 0.0551], ["Si", 0.4998, 0.335, 0.0555], ["Si", 0.6672, 0.6679, 0.0552], ["Si", 0.8332, 0.0014, 0.0552], ["Si", 0.6665, 0.1669, 0.0558], ["Si", 0.8332, 0.5002, 0.0556], ["Si", 0.9999, 0.8334, 0.0557], ["Si", 0.0009, 0.3357, 0.0555], ["C", 0.1667, 0.5, 0.0692], ["C", 0.3333, 0.8333, 0.0692], ["C", 0.1667, 1.0, 0.0692], ["C", 0.3333, 0.3333, 0.0692], ["C", 0.5, 0.6667, 0.0692], ["C", 0.5, 0.1667, 0.0692], ["C", 0.6667, 0.5, 0.0692], ["C", 0.8333, 0.8333, 0.0692], ["C", 0.6667, 1.0, 0.0692], ["C", 0.8333, 0.3333, 0.0692], ["C", 0.0, 0.6667, 0.0692], ["C", 0.0, 0.1667, 0.0692], ["Si", 0.1667, 0.5, 0.111], ["Si", 0.3333, 0.8333, 0.111], ["Si", 0.1667, 1.0, 0.111], ["Si", 0.3333, 0.3333, 0.111], ["Si", 0.5, 0.6667, 0.111], ["Si", 0.5, 0.1667, 0.111], ["Si", 0.6667, 0.5, 0.111], ["Si", 0.8333, 0.8333, 0.111], ["Si", 0.6667, 1.0, 0.111], ["Si", 0.8333, 0.3333, 0.111], ["Si", 0.0, 0.6667, 0.111], ["Si", 0.0, 0.1667, 0.111], ["C", 0.1667, 0.6667, 0.1249], ["C", 0.3333, 0.0, 0.1249], ["C", 0.1667, 0.1667, 0.1249], ["C", 0.3333, 0.5, 0.1249], ["C", 0.5, 0.8333, 0.1249], ["C", 0.5, 0.3333, 0.1249], ["C", 0.6667, 0.6667, 0.1249], ["C", 0.8333, 0.0, 0.1249], ["C", 0.6667, 0.1667, 0.1249], ["C", 0.8333, 0.5, 0.1249], ["C", 0.0, 0.8333, 0.1249], ["C", 0.0, 0.3333, 0.1249], ["Si", 0.1667, 0.6667, 0.1665], ["Si", 0.3333, 0.0, 0.1665], ["Si", 0.1667, 0.1667, 0.1665], ["Si", 0.3333, 0.5, 0.1665], ["Si", 0.5, 0.8333, 0.1665], ["Si", 0.5, 0.3333, 0.1665], ["Si", 0.6667, 0.6667, 0.1665], ["Si", 0.8333, 0.0, 0.1665], ["Si", 0.6667, 0.1667, 0.1665], ["Si", 0.8333, 0.5, 0.1665], ["Si", 0.0, 0.8333, 0.1665], ["Si", 0.0, 0.3333, 0.1665], ["C", 1.0, 0.5, 0.1802], ["C", 0.1667, 0.8333, 0.1802], ["C", 0.0, 0.0, 0.1802], ["C", 0.1667, 0.3333, 0.1802], ["C", 0.3333, 0.6667, 0.1802], ["C", 0.3333, 0.1667, 0.1802], ["C", 0.5, 0.5, 0.1802], ["C", 0.6667, 0.8333, 0.1802], ["C", 0.5, 1.0, 0.1802], ["C", 0.6667, 0.3333, 0.1802], ["C", 0.8333, 0.6667, 0.1802], ["C", 0.8333, 0.1667, 0.1802], ["Si", 1.0, 0.5, 0.222], ["Si", 0.1667, 0.8333, 0.222], ["Si", 0.0, 0.0, 0.222], ["Si", 0.1667, 0.3333, 0.222], ["Si", 0.3333, 0.6667, 0.222], ["Si", 0.3333, 0.1667, 0.222], ["Si", 0.5, 0.5, 0.222], ["Si", 0.6667, 0.8333, 0.222], ["Si", 0.5, 1.0, 0.222], ["Si", 0.6667, 0.3333, 0.222], ["Si", 0.8333, 0.6667, 0.222], ["Si", 0.8333, 0.1667, 0.222], ["C", 0.1667, 0.6667, 0.2359], ["C", 0.3333, 0.0, 0.2359], ["C", 0.1667, 0.1667, 0.2359], ["C", 0.3333, 0.5, 0.2359], ["C", 0.5, 0.8333, 0.2359], ["C", 0.5, 0.3333, 0.2359], ["C", 0.6667, 0.6667, 0.2359], ["C", 0.8333, 0.0, 0.2359], ["C", 0.6667, 0.1667, 0.2359], ["C", 0.8333, 0.5, 0.2359], ["C", 0.0, 0.8333, 0.2359], ["C", 0.0, 0.3333, 0.2359], ["H", 0.1667, 0.6667, 0.2594], ["H", 0.3333, 0.0, 0.2594], ["H", 0.1667, 0.1667, 0.2594], ["H", 0.3333, 0.5, 0.2594], ["H", 0.5, 0.8333, 0.2594], ["H", 0.5, 0.3333, 0.2594], ["H", 0.6667, 0.6667, 0.2594], ["H", 0.8333, 0.0, 0.2594], ["H", 0.6667, 0.1667, 0.2594], ["H", 0.8333, 0.5, 0.2594], ["H", 0.0, 0.8333, 0.2594], ["H", 0.0, 0.3333, 0.2594], ["O", 0.9989, 0.5379, 0.9625], ["Si", 0.4455, 0.0774, 0.7116], ["Zr", 0.8193, 0.8052, 0.6756], ["O", 0.1242, 0.3122, 0.9622], ["Zr", 0.1225, 0.7609, 0.877], ["O", 0.3192, 0.6634, 0.6386], ["Si", 0.8438, 0.9309, 0.9416], ["N", 0.2848, 0.9843, 0.6895], ["O", 0.7841, 0.1452, 0.6432], ["O", 0.7032, 0.5088, 0.8545], ["O", 0.848, 0.8371, 0.9138], ["O", 0.1672, 0.2495, 0.7718], ["O", 0.7793, 0.4707, 0.9175], ["Si", 0.1054, 0.87, 0.7034], ["Zr", 0.2195, 0.7243, 0.941], ["O", 0.2203, 0.9242, 0.8475], ["O", 0.6991, 0.3655, 0.6411], ["O", 0.0952, 0.3539, 0.8605], ["Si", 0.7833, 0.667, 0.8409], ["O", 0.4308, 0.4497, 0.737], ["O", 0.2168, 0.1454, 0.8219], ["Zr", 0.4558, 0.6665, 0.8147], ["N", 0.3657, 0.6175, 0.8586], ["Si", 0.5044, 0.1854, 0.9492], ["O", 0.7318, 0.9994, 0.7658], ["N", 0.1689, 0.3287, 0.6404], ["O", 0.7219, 0.0105, 0.6948], ["O", 0.843, 0.6678, 0.6401], ["O", 0.9228, 0.3118, 0.7422], ["Zr", 0.6679, 0.341, 0.8817], ["O", 0.6726, 0.4792, 0.7534], ["O", 0.8707, 0.9934, 0.8676], ["Si", 0.2688, 0.4346, 0.853], ["O", 0.3237, 0.3362, 0.8698], ["N", 0.9379, 0.7884, 0.8589], ["O", 0.3685, 0.3077, 0.6824], ["O", 0.1784, 0.8438, 0.6385], ["O", 0.5024, 0.2021, 0.8569], ["O", 0.9165, 0.2192, 0.8004], ["Si", 0.3179, 0.9863, 0.6526], ["O", 0.1253, 0.5788, 0.7788], ["N", 0.2989, 0.4371, 0.8148], ["Si", 0.8254, 0.047, 0.7963], ["O", 0.9618, 0.7239, 0.6882], ["O", 0.92, 0.9641, 0.7963], ["O", 0.6938, 0.8201, 0.6434], ["O", 0.1911, 0.858, 0.9661], ["O", 0.8468, 0.218, 0.9651], ["O", 0.8344, 0.3074, 0.6897], ["Si", 0.9772, 0.2524, 0.9413], ["O", 0.4952, 0.6765, 0.9131], ["Zr", 0.2528, 0.7743, 0.7654], ["Zr", 0.8557, 0.5106, 0.669], ["Zr", 0.0644, 0.9145, 0.8164], ["O", 0.4007, 0.7912, 0.796], ["Zr", 0.7577, 0.6853, 0.7643], ["O", 0.4628, 0.9916, 0.6392], ["O", 0.6453, 0.3218, 0.9657], ["O", 0.6582, 0.554, 0.6842], ["O", 0.741, 0.7867, 0.7229], ["O", 0.0523, 0.526, 0.6941], ["O", 0.8357, 0.6557, 0.9639], ["O", 0.5104, 0.538, 0.9631], ["Si", 0.4874, 0.473, 0.6742], ["O", 0.4647, 0.2156, 0.731], ["O", 0.0167, 0.3722, 0.9153], ["O", 0.5979, 0.678, 0.782], ["Zr", 0.1563, 0.175, 0.6713], ["Si", 0.3569, 0.539, 0.7252], ["Zr", 0.1863, 0.5007, 0.663], ["Si", 0.4314, 0.7379, 0.8868], ["Si", 0.8931, 0.583, 0.9397], ["O", 0.5024, 0.0383, 0.9634], ["O", 0.4232, 0.703, 0.737], ["Si", 0.9482, 0.9132, 0.8846], ["O", 0.4603, 0.9634, 0.7332], ["N", 0.6766, 0.837, 0.96], ["Si", 0.5132, 0.6818, 0.9482], ["O", 0.9738, 0.97, 0.9652], ["O", 0.3919, 0.5527, 0.6886], ["O", 0.3592, 0.1784, 0.9641], ["O", 0.0297, 0.7034, 0.9199], ["O", 0.0057, 0.507, 0.6393], ["N", 0.3078, 0.7824, 0.9005], ["O", 0.8169, 0.2863, 0.8739], ["Zr", 0.3053, 0.1418, 0.8642], ["O", 0.7031, 0.9793, 0.8227], ["O", 0.1854, 0.458, 0.731], ["Zr", 0.6217, 0.8951, 0.7321], ["Si", 0.7229, 0.1431, 0.6767], ["O", 0.5108, 0.2057, 0.9146], ["Si", 0.2809, 0.2836, 0.7979], ["Zr", 0.0688, 0.37, 0.7747], ["O", 0.3102, 0.1282, 0.6386], ["Si", 0.7107, 0.9074, 0.8533], ["O", 0.1673, 0.8708, 0.7885], ["O", 0.4319, 0.3051, 0.7837], ["O", 0.8469, 0.6881, 0.8065], ["O", 0.0008, 0.0016, 0.6424], ["O", 0.9058, 0.0922, 0.9266], ["O", 0.4882, 0.5005, 0.6393], ["Si", 0.5004, 0.3569, 0.751], ["O", 0.6725, 0.7398, 0.8422], ["O", 0.5788, 0.8831, 0.8743], ["N", 0.3622, 0.6797, 0.963], ["O", 0.0629, 0.2796, 0.6917], ["Si", 0.9971, 0.3663, 0.7108], ["O", 0.0326, 0.5531, 0.87], ["O", 0.0307, 0.9739, 0.6978], ["Si", 0.9879, 0.3885, 0.8795], ["O", 0.5697, 0.135, 0.6859], ["O", 0.1194, 0.0076, 0.8917], ["O", 0.1314, 0.8122, 0.7335]]}, "structure_after_r2scan": {"lattice_angstrom": [[9.228, 5.328, 0.0], [-9.228, 5.328, 0.0], [0.0, 0.0, 45.376]], "sites_fractional": [["Si", 0.9993, 0.4981, 0.603], ["Si", 0.1639, 0.8296, 0.602], ["Si", 0.9979, 0.9979, 0.6055], ["Si", 0.1662, 0.3297, 0.6033], ["Si", 0.3325, 0.6649, 0.6032], ["Si", 0.3291, 0.1596, 0.6019], ["Si", 0.4968, 0.4969, 0.6038], ["Si", 0.6706, 0.8276, 0.6072], ["Si", 0.4944, 0.9962, 0.603], ["Si", 0.67, 0.3358, 0.6051], ["Si", 0.8326, 0.6639, 0.6039], ["Si", 0.8225, 0.16, 0.6064], ["C", 0.1654, 0.6643, 0.5893], ["C", 0.3305, 0.9957, 0.588], ["C", 0.164, 0.1623, 0.5898], ["C", 0.3323, 0.4985, 0.5894], ["C", 0.5034, 0.8319, 0.5919], ["C", 0.4988, 0.3299, 0.5913], ["C", 0.6653, 0.6628, 0.5906], ["C", 0.8312, 0.9982, 0.5921], ["C", 0.6624, 0.165, 0.5909], ["C", 0.834, 0.4995, 0.5897], ["C", 0.9975, 0.8321, 0.5904], ["C", 0.9944, 0.3273, 0.5913], ["Si", 0.1662, 0.6661, 0.5481], ["Si", 0.3329, 0.9993, 0.5475], ["Si", 0.1656, 0.1655, 0.5484], ["Si", 0.3332, 0.4998, 0.5483], ["Si", 0.5015, 0.833, 0.5492], ["Si", 0.5001, 0.3327, 0.5488], ["Si", 0.6664, 0.6664, 0.5489], ["Si", 0.8328, 0.9997, 0.5495], ["Si", 0.6662, 0.1667, 0.5489], ["Si", 0.8334, 0.5, 0.5484], ["Si", 0.9993, 0.8334, 0.5486], ["Si", 0.9982, 0.3315, 0.549], ["C", 0.1667, 0.5, 0.5347], ["C", 0.3333, 0.8333, 0.5347], ["C", 0.1667, 1.0, 0.5347], ["C", 0.3333, 0.3333, 0.5347], ["C", 0.5, 0.6667, 0.5347], ["C", 0.5, 0.1667, 0.5347], ["C", 0.6667, 0.5, 0.5347], ["C", 0.8333, 0.8333, 0.5347], ["C", 0.6667, 1.0, 0.5347], ["C", 0.8333, 0.3333, 0.5347], ["C", 0.0, 0.6667, 0.5347], ["C", 0.0, 0.1667, 0.5347], ["Si", 0.1667, 0.5, 0.493], ["Si", 0.3333, 0.8333, 0.493], ["Si", 0.1667, 1.0, 0.493], ["Si", 0.3333, 0.3333, 0.493], ["Si", 0.5, 0.6667, 0.493], ["Si", 0.5, 0.1667, 0.493], ["Si", 0.6667, 0.5, 0.493], ["Si", 0.8333, 0.8333, 0.493], ["Si", 0.6667, 1.0, 0.493], ["Si", 0.8333, 0.3333, 0.493], ["Si", 0.0, 0.6667, 0.493], ["Si", 0.0, 0.1667, 0.493], ["C", 0.1667, 0.6667, 0.4791], ["C", 0.3333, 0.0, 0.4791], ["C", 0.1667, 0.1667, 0.4791], ["C", 0.3333, 0.5, 0.4791], ["C", 0.5, 0.8333, 0.4791], ["C", 0.5, 0.3333, 0.4791], ["C", 0.6667, 0.6667, 0.4791], ["C", 0.8333, 0.0, 0.4791], ["C", 0.6667, 0.1667, 0.4791], ["C", 0.8333, 0.5, 0.4791], ["C", 0.0, 0.8333, 0.4791], ["C", 0.0, 0.3333, 0.4791], ["Si", 0.1667, 0.6667, 0.4375], ["Si", 0.3333, 0.0, 0.4375], ["Si", 0.1667, 0.1667, 0.4375], ["Si", 0.3333, 0.5, 0.4375], ["Si", 0.5, 0.8333, 0.4375], ["Si", 0.5, 0.3333, 0.4375], ["Si", 0.6667, 0.6667, 0.4375], ["Si", 0.8333, 0.0, 0.4375], ["Si", 0.6667, 0.1667, 0.4375], ["Si", 0.8333, 0.5, 0.4375], ["Si", 0.0, 0.8333, 0.4375], ["Si", 0.0, 0.3333, 0.4375], ["C", 1.0, 0.5, 0.4237], ["C", 0.1667, 0.8333, 0.4237], ["C", 0.0, 0.0, 0.4237], ["C", 0.1667, 0.3333, 0.4237], ["C", 0.3333, 0.6667, 0.4237], ["C", 0.3333, 0.1667, 0.4237], ["C", 0.5, 0.5, 0.4237], ["C", 0.6667, 0.8333, 0.4237], ["C", 0.5, 1.0, 0.4237], ["C", 0.6667, 0.3333, 0.4237], ["C", 0.8333, 0.6667, 0.4237], ["C", 0.8333, 0.1667, 0.4237], ["Si", 1.0, 0.5, 0.382], ["Si", 0.1667, 0.8333, 0.382], ["Si", 0.0, 0.0, 0.382], ["Si", 0.1667, 0.3333, 0.382], ["Si", 0.3333, 0.6667, 0.382], ["Si", 0.3333, 0.1667, 0.382], ["Si", 0.5, 0.5, 0.382], ["Si", 0.6667, 0.8333, 0.382], ["Si", 0.5, 1.0, 0.382], ["Si", 0.6667, 0.3333, 0.382], ["Si", 0.8333, 0.6667, 0.382], ["Si", 0.8333, 0.1667, 0.382], ["C", 0.1667, 0.6667, 0.3681], ["C", 0.3333, 0.0, 0.3681], ["C", 0.1667, 0.1667, 0.3681], ["C", 0.3333, 0.5, 0.3681], ["C", 0.5, 0.8333, 0.3681], ["C", 0.5, 0.3333, 0.3681], ["C", 0.6667, 0.6667, 0.3681], ["C", 0.8333, 0.0, 0.3681], ["C", 0.6667, 0.1667, 0.3681], ["C", 0.8333, 0.5, 0.3681], ["C", 0.0, 0.8333, 0.3681], ["C", 0.0, 0.3333, 0.3681], ["H", 0.1667, 0.6667, 0.3445], ["H", 0.3333, 0.0, 0.3445], ["H", 0.1667, 0.1667, 0.3445], ["H", 0.3333, 0.5, 0.3445], ["H", 0.5, 0.8333, 0.3445], ["H", 0.5, 0.3333, 0.3445], ["H", 0.6667, 0.6667, 0.3445], ["H", 0.8333, 0.0, 0.3445], ["H", 0.6667, 0.1667, 0.3445], ["H", 0.8333, 0.5, 0.3445], ["H", 0.0, 0.8333, 0.3445], ["H", 0.0, 0.3333, 0.3445], ["Si", 0.9996, 0.5057, 0.9998], ["Si", 0.1725, 0.8405, 0.0009], ["Si", 0.9975, 0.9955, 0.0003], ["Si", 0.1599, 0.3298, 0.9983], ["Si", 0.34, 0.6685, 0.0002], ["Si", 0.3359, 0.1695, 0.0], ["Si", 0.5023, 0.5049, 0.9993], ["Si", 0.6723, 0.8392, 0.9987], ["Si", 0.5012, 0.0056, 0.9998], ["Si", 0.6636, 0.3328, 0.0013], ["Si", 0.8343, 0.6652, 0.9996], ["Si", 0.8348, 0.1766, 0.0005], ["C", 0.17, 0.6692, 0.0131], ["C", 0.3362, 0.0047, 0.0149], ["C", 0.1657, 0.1659, 0.0122], ["C", 0.331, 0.4966, 0.0129], ["C", 0.5045, 0.8385, 0.0131], ["C", 0.4998, 0.3383, 0.0141], ["C", 0.6701, 0.6707, 0.0133], ["C", 0.8353, 0.0063, 0.0131], ["C", 0.6672, 0.1685, 0.0146], ["C", 0.8323, 0.4995, 0.0138], ["C", 0.0007, 0.8318, 0.014], ["C", 0.0021, 0.3401, 0.0139], ["Si", 0.1673, 0.6666, 0.0552], ["Si", 0.334, 0.0009, 0.0558], ["Si", 0.1667, 0.1666, 0.0548], ["Si", 0.3323, 0.4984, 0.0549], ["Si", 0.5013, 0.8348, 0.0551], ["Si", 0.4997, 0.3345, 0.0555], ["Si", 0.6674, 0.6673, 0.0551], ["Si", 0.8329, 0.0008, 0.0551], ["Si", 0.6666, 0.1664, 0.0557], ["Si", 0.833, 0.4996, 0.0555], ["Si", 0.9999, 0.8327, 0.0555], ["Si", 0.0007, 0.3351, 0.0554], ["C", 0.1667, 0.5, 0.0692], ["C", 0.3333, 0.8333, 0.0692], ["C", 0.1667, 1.0, 0.0692], ["C", 0.3333, 0.3333, 0.0692], ["C", 0.5, 0.6667, 0.0692], ["C", 0.5, 0.1667, 0.0692], ["C", 0.6667, 0.5, 0.0692], ["C", 0.8333, 0.8333, 0.0692], ["C", 0.6667, 1.0, 0.0692], ["C", 0.8333, 0.3333, 0.0692], ["C", 0.0, 0.6667, 0.0692], ["C", 0.0, 0.1667, 0.0692], ["Si", 0.1667, 0.5, 0.111], ["Si", 0.3333, 0.8333, 0.111], ["Si", 0.1667, 1.0, 0.111], ["Si", 0.3333, 0.3333, 0.111], ["Si", 0.5, 0.6667, 0.111], ["Si", 0.5, 0.1667, 0.111], ["Si", 0.6667, 0.5, 0.111], ["Si", 0.8333, 0.8333, 0.111], ["Si", 0.6667, 1.0, 0.111], ["Si", 0.8333, 0.3333, 0.111], ["Si", 0.0, 0.6667, 0.111], ["Si", 0.0, 0.1667, 0.111], ["C", 0.1667, 0.6667, 0.1249], ["C", 0.3333, 0.0, 0.1249], ["C", 0.1667, 0.1667, 0.1249], ["C", 0.3333, 0.5, 0.1249], ["C", 0.5, 0.8333, 0.1249], ["C", 0.5, 0.3333, 0.1249], ["C", 0.6667, 0.6667, 0.1249], ["C", 0.8333, 0.0, 0.1249], ["C", 0.6667, 0.1667, 0.1249], ["C", 0.8333, 0.5, 0.1249], ["C", 0.0, 0.8333, 0.1249], ["C", 0.0, 0.3333, 0.1249], ["Si", 0.1667, 0.6667, 0.1665], ["Si", 0.3333, 0.0, 0.1665], ["Si", 0.1667, 0.1667, 0.1665], ["Si", 0.3333, 0.5, 0.1665], ["Si", 0.5, 0.8333, 0.1665], ["Si", 0.5, 0.3333, 0.1665], ["Si", 0.6667, 0.6667, 0.1665], ["Si", 0.8333, 0.0, 0.1665], ["Si", 0.6667, 0.1667, 0.1665], ["Si", 0.8333, 0.5, 0.1665], ["Si", 0.0, 0.8333, 0.1665], ["Si", 0.0, 0.3333, 0.1665], ["C", 1.0, 0.5, 0.1802], ["C", 0.1667, 0.8333, 0.1802], ["C", 0.0, 0.0, 0.1802], ["C", 0.1667, 0.3333, 0.1802], ["C", 0.3333, 0.6667, 0.1802], ["C", 0.3333, 0.1667, 0.1802], ["C", 0.5, 0.5, 0.1802], ["C", 0.6667, 0.8333, 0.1802], ["C", 0.5, 1.0, 0.1802], ["C", 0.6667, 0.3333, 0.1802], ["C", 0.8333, 0.6667, 0.1802], ["C", 0.8333, 0.1667, 0.1802], ["Si", 1.0, 0.5, 0.222], ["Si", 0.1667, 0.8333, 0.222], ["Si", 0.0, 0.0, 0.222], ["Si", 0.1667, 0.3333, 0.222], ["Si", 0.3333, 0.6667, 0.222], ["Si", 0.3333, 0.1667, 0.222], ["Si", 0.5, 0.5, 0.222], ["Si", 0.6667, 0.8333, 0.222], ["Si", 0.5, 1.0, 0.222], ["Si", 0.6667, 0.3333, 0.222], ["Si", 0.8333, 0.6667, 0.222], ["Si", 0.8333, 0.1667, 0.222], ["C", 0.1667, 0.6667, 0.2359], ["C", 0.3333, 0.0, 0.2359], ["C", 0.1667, 0.1667, 0.2359], ["C", 0.3333, 0.5, 0.2359], ["C", 0.5, 0.8333, 0.2359], ["C", 0.5, 0.3333, 0.2359], ["C", 0.6667, 0.6667, 0.2359], ["C", 0.8333, 0.0, 0.2359], ["C", 0.6667, 0.1667, 0.2359], ["C", 0.8333, 0.5, 0.2359], ["C", 0.0, 0.8333, 0.2359], ["C", 0.0, 0.3333, 0.2359], ["H", 0.1667, 0.6667, 0.2594], ["H", 0.3333, 0.0, 0.2594], ["H", 0.1667, 0.1667, 0.2594], ["H", 0.3333, 0.5, 0.2594], ["H", 0.5, 0.8333, 0.2594], ["H", 0.5, 0.3333, 0.2594], ["H", 0.6667, 0.6667, 0.2594], ["H", 0.8333, 0.0, 0.2594], ["H", 0.6667, 0.1667, 0.2594], ["H", 0.8333, 0.5, 0.2594], ["H", 0.0, 0.8333, 0.2594], ["H", 0.0, 0.3333, 0.2594], ["O", 0.9982, 0.5294, 0.9623], ["Si", 0.4498, 0.0703, 0.7111], ["Zr", 0.827, 0.8069, 0.6748], ["O", 0.1235, 0.3057, 0.9623], ["Zr", 0.1187, 0.7353, 0.8765], ["O", 0.3191, 0.6579, 0.639], ["Si", 0.8435, 0.9234, 0.9414], ["N", 0.2892, 0.9792, 0.6892], ["O", 0.785, 0.1425, 0.6424], ["O", 0.6963, 0.4831, 0.8547], ["O", 0.8484, 0.8268, 0.9141], ["O", 0.17, 0.2273, 0.7698], ["O", 0.7797, 0.4572, 0.9174], ["Si", 0.1101, 0.865, 0.7031], ["Zr", 0.2173, 0.7125, 0.9413], ["O", 0.2137, 0.8991, 0.8465], ["O", 0.6997, 0.3606, 0.6407], ["O", 0.0897, 0.3271, 0.8612], ["Si", 0.7776, 0.642, 0.8416], ["O", 0.4352, 0.4384, 0.7373], ["O", 0.2145, 0.1202, 0.8199], ["Zr", 0.4485, 0.6432, 0.8145], ["N", 0.3577, 0.5913, 0.8585], ["Si", 0.5027, 0.1777, 0.9499], ["O", 0.7258, 0.9793, 0.7642], ["N", 0.1699, 0.3262, 0.6406], ["O", 0.726, 0.0044, 0.6934], ["O", 0.8421, 0.6642, 0.6402], ["O", 0.9223, 0.2925, 0.742], ["Zr", 0.6639, 0.3188, 0.8826], ["O", 0.6786, 0.4726, 0.754], ["O", 0.8641, 0.9701, 0.8665], ["Si", 0.2618, 0.409, 0.8524], ["O", 0.3233, 0.3127, 0.8676], ["N", 0.9321, 0.7653, 0.8594], ["O", 0.3703, 0.2975, 0.6822], ["O", 0.1793, 0.8419, 0.6383], ["O", 0.5009, 0.1753, 0.8574], ["O", 0.9204, 0.1875, 0.7996], ["Si", 0.3188, 0.9839, 0.6523], ["O", 0.1199, 0.5536, 0.7778], ["N", 0.2892, 0.4121, 0.8139], ["Si", 0.8205, 0.0171, 0.7942], ["O", 0.9679, 0.7211, 0.6873], ["O", 0.9068, 0.9251, 0.792], ["O", 0.6957, 0.818, 0.6431], ["O", 0.1898, 0.8494, 0.9654], ["O", 0.8457, 0.2091, 0.9648], ["O", 0.8366, 0.3012, 0.6894], ["Si", 0.9769, 0.2432, 0.9415], ["O", 0.4951, 0.6627, 0.9128], ["Zr", 0.2464, 0.7483, 0.7648], ["Zr", 0.849, 0.5033, 0.6695], ["Zr", 0.0578, 0.8877, 0.8162], ["O", 0.3919, 0.7669, 0.7958], ["Zr", 0.7614, 0.6796, 0.7656], ["O", 0.4637, 0.9907, 0.6388], ["O", 0.6435, 0.3158, 0.9657], ["O", 0.6598, 0.5347, 0.6841], ["O", 0.7408, 0.7766, 0.7209], ["O", 0.055, 0.5182, 0.6958], ["O", 0.8363, 0.648, 0.9634], ["O", 0.5094, 0.5316, 0.9632], ["Si", 0.4898, 0.4627, 0.6741], ["O", 0.4718, 0.2073, 0.7312], ["O", 0.017, 0.3624, 0.9153], ["O", 0.5937, 0.6586, 0.7823], ["Zr", 0.1584, 0.1709, 0.6708], ["Si", 0.3594, 0.525, 0.7253], ["Zr", 0.1846, 0.4963, 0.6633], ["Si", 0.4253, 0.7149, 0.8861], ["Si", 0.8921, 0.5723, 0.9395], ["O", 0.5016, 0.0319, 0.9637], ["O", 0.4223, 0.6894, 0.7367], ["Si", 0.9449, 0.8945, 0.8842], ["O", 0.4644, 0.9529, 0.7314], ["N", 0.6761, 0.8306, 0.9596], ["Si", 0.5133, 0.6747, 0.9481], ["O", 0.9727, 0.9649, 0.9652], ["O", 0.3956, 0.5424, 0.6888], ["O", 0.3584, 0.1736, 0.9642], ["O", 0.0277, 0.6899, 0.9189], ["O", 0.0062, 0.5038, 0.6398], ["N", 0.3021, 0.7597, 0.9], ["O", 0.8126, 0.263, 0.8747], ["Zr", 0.3029, 0.118, 0.8629], ["O", 0.7, 0.9498, 0.8209], ["O", 0.1882, 0.4412, 0.7312], ["Zr", 0.6201, 0.882, 0.7297], ["Si", 0.7253, 0.1378, 0.676], ["O", 0.5085, 0.1918, 0.9151], ["Si", 0.2797, 0.2617, 0.7968], ["Zr", 0.0691, 0.3452, 0.7743], ["O", 0.3086, 0.1246, 0.6383], ["Si", 0.7044, 0.8821, 0.8523], ["O", 0.149, 0.8301, 0.7888], ["O", 0.436, 0.2919, 0.7839], ["O", 0.8414, 0.6633, 0.8074], ["O", 0.9995, 0.9968, 0.6423], ["O", 0.906, 0.0842, 0.926], ["O", 0.4915, 0.4962, 0.6394], ["Si", 0.5076, 0.3482, 0.7514], ["O", 0.666, 0.7133, 0.8425], ["O", 0.5694, 0.8588, 0.872], ["N", 0.3637, 0.6752, 0.9627], ["O", 0.062, 0.2705, 0.6913], ["Si", 0.9964, 0.3549, 0.7109], ["O", 0.0275, 0.5292, 0.8684], ["O", 0.036, 0.9696, 0.6975], ["Si", 0.9841, 0.3667, 0.8794], ["O", 0.5733, 0.1308, 0.6853], ["O", 0.1161, 0.9927, 0.8901], ["O", 0.1365, 0.8062, 0.7331]]}, "definitions": "The barrier for holes is the channel's valence edge less the insulator's, and that for electrons is the insulator's conduction edge less the channel's. By our own rule, the glass's valence edge passes over one filled level for every 20 anions, which in oxides usually puts it 0.2 to 0.7 eV under the highest, and with nitrogen can put it further. Its conduction edge passes over up to as many empty levels that are spread over fewer than ten atoms.", "run_times": ["r²SCAN and HSE06 on the channel's crystal (8 atoms): 8 s on 16 vCPUs (Intel Xeon).", "melt, quench and vibrations of the glass with PET-MAD, 6 runs (110 atoms): 1,999 to 2,077 s each on 4 vCPUs (AMD EPYC).", "r²SCAN relaxation of the glass in the DFT code, 6 runs (110 atoms): 209 to 580 s each on 16 vCPUs (Intel Xeon).", "levels of the glass in the DFT code, once with HSE06 and twice with dielectric-dependent PBE0, 6 runs (110 atoms): 206 to 447 s each on 16 vCPUs (AMD EPYC, Intel Xeon).", "melt and quench of the insulator on the channel with PET-MAD, 10 runs (281 atoms): 1,031 to 1,779 s each on 16 vCPUs (AMD EPYC).", "r²SCAN relaxation of the stack in the DFT code, 10 runs (377 atoms): 197 to 498 s each on 16 vCPUs (AMD EPYC, Intel Xeon)."]}